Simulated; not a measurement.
{"formula": "BaZn(CN2)2", "space_group": "Pbca", "property": "surface energy and band edges", "of": {"face": "(0 0 1)", "termination": "N, with C at 0.87 Å beneath it as cut"}, "method": {"name": "r²SCAN on a slab", "program": "dft"}, "notes": ["The cut parts a slightly buckled plane of atoms, and a face that ends in the whole plane can have very different values.", "The cut breaks 9.8 Ba–N (2.87 to 2.92 Å) and 4.9 Zn–N (2.01 Å) bonds per nm², for the two new faces together.", "The slab is bare and stoichiometric. A learned potential (PET-OMat) chose its cut and starting positions, from which r²SCAN relaxed it.", "The remaining notes are on the crystal's structure and ground state.", "The gap in r²SCAN is typically 20 to 30% too narrow, by our tests."], "caution": "Some of these results are doubtful; see the notes after them.", "structure": {"cell": {"a": 6.882, "b": 11.915, "c": 11.934}, "sites": [["Ba", "8c", 0.0385, 0.1599, 0.1283], ["Zn", "8c", 0.2217, 0.5816, 0.8753], ["C", "8c", 0.0209, 0.1122, 0.4245], ["C", "8c", 0.0967, 0.6329, 0.6699], ["N", "8c", 0.0086, 0.5809, 0.5973], ["N", "8c", 0.0917, 0.6523, 0.0068], ["N", "8c", 0.132, 0.0763, 0.3519], ["N", "8c", 0.1861, 0.6841, 0.7428]], "relaxed_in": "r²SCAN", "starting_structure": "a measured one from the Crystallography Open Database", "slab": {"atoms": 64, "thickness_A": 11.9, "surface_cell": {"a": 6.88, "b": 11.92, "gamma": 90.0}}}, "values": {"surface_energy_J_per_m2": null, "ionisation_energy_eV": null, "electron_affinity_eV": null}, "ground_state": {"method": "r²SCAN", "program": "dft", "energy_above_hull_meV_per_atom": 0, "magnetic_order": "none"}, "notes_on_the_results": {"notes": ["More than 3.5 Å below the face, neighbouring atoms move 0.5 Å against each other as the slab relaxes, so it may no longer be a piece of this crystal. So its figures are unreliable, and none is given as a value."], "on_the_method": {"known_error": "None applies, since it gives no value."}}, "run_times": {"this_property": ["The learned potential PET-OMat, first guess at the structure, which DFT may not use (64 atoms): 15 s on 4 vCPUs (Intel Xeon).", "The learned potential PET-OMat, screening and relaxations of candidate slabs, 4 runs: from 4.2 min (at most 128 atoms, 1 face) to 24 min (at most 128 atoms, 9 faces) on 16 vCPUs (AMD EPYC), summing to 56 min.", "r²SCAN relaxation in a fixed cell, 9 runs (cell with vacuum): from 26 s (64 atoms, 6 k-points, 6 steps) to 2.5 min (192 atoms, 4 k-points, 6 steps) on 16 vCPUs (AMD EPYC), summing to 9.3 min.", "r²SCAN single point (128 atoms, 4 k-points, cell with vacuum): 4 s on one H100 GPU.", "r²SCAN single point, 12 runs: from 13 s (64 atoms, 6 k-points, cell with vacuum) to 1.8 min (192 atoms, 4 k-points, cell with vacuum) on 16 vCPUs (AMD EPYC), summing to 6.8 min.", "r²SCAN single point, 3 runs (64 atoms): from 39 s to 89 s (both of those: 18 k-points) on 4 vCPUs, summing to 3.1 min.", "r²SCAN single point with band energies, 6 runs: from 10 s (64 atoms, 8 k-points, bands at 1 k-point) to 5.0 min (192 atoms, 4 k-points, bands at 12 k-points, cell with vacuum) on 16 vCPUs (AMD EPYC), summing to 11 min.", "HSE06 single point with band energies (64 atoms, 8 k-points, bands at 2 k-points): 45 s on 32 vCPUs (AMD EPYC).", "HSE06 single point, 4 runs (4 k-points, cell with vacuum): from 77 s (64 atoms) to 5.8 min (128 atoms) on 16 vCPUs (AMD EPYC), summing to 9.9 min.", "Together these used 25 vCPU-hours and 4 s of an H100.", "These runs were for 5 cuts of its faces together."]}}